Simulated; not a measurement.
{"formula": "Rb2PuO5", "space_group": "P4/mmm", "property": "magnetic ordering temperature, exchange couplings and magnons", "method": {"name": "r²SCAN linear response, with a classical Monte Carlo", "program": "The DFT code and UppASD 6.0.2", "known_error": "Our tests had too few crystals with such spins to give its error, but a weak ferromagnet's temperature can be over ten times too high."}, "notes": ["These values belong to the calculated collinear order, which may well not be the real one, and another order would have others.", "The spins are turned slightly, with all the electrons free to relax, and the energy is mapped on E = −Σ J e·e over pairs of unit vectors, so a positive J favours parallel spins.", "The response is on a k-mesh of 512 points, with 92 empty bands and a smearing of 0.1 eV.", "The Curie–Weiss temperature is much rougher than an ordering temperature, and can have the wrong sign where couplings compete.", "An element's sites are numbered as they come in the structure.", "The remaining notes are on the crystal's structure and ground state.", "A partly filled 5f shell has several states in r²SCAN, and a calculation can end in one that is up to 0.1 eV per atom above the lowest, with another gap and another ranking of the magnetic orders.", "r²SCAN can give a metal moments that are too large, or that the real one lacks, and can choose the wrong order."], "caution": "Some of these results are doubtful; see the notes after them.", "structure": {"cell": {"a": 6.246, "c": 4.308}, "sites": [["Rb", "2e", 0, 0.5, 0.5], ["Pu", "1a", 0, 0, 0], ["O", "1b", 0, 0, 0.5], ["O", "4j", 0.2109, 0.2109, 0]], "relaxed_in": "r²SCAN", "starting_structure": "a calculated one from the Alexandria database"}, "values": {"curie_temperature_K": null}, "ground_state": {"method": "r²SCAN", "program": "dft", "energy_above_hull_meV_per_atom": 84, "magnetic_order": "ferromagnetic", "kind_of_order_is_decided_in_this_method": false}, "notes_on_the_results": {"notes": ["Because of the f moments of Pu, none of the figures below is given as a value.", "An oxide or a halide without a gap is often a false metal, whose couplings can be far from the real crystal's.", "In this calculation it is a metal. Its spins are Pu 2.00 μB, with what they induce around them. The moment on O1 (0.21 μB) counts as induced, and not as a spin. Spin–orbit coupling is left out, and the functional describes the f moments of Pu badly, so what follows may be far from the truth.", "The chief couplings in meV, each with the first atom's number of such neighbours: Pu–Pu +12.5 (2 at 4.31 Å), +0.5 (4 at 6.25 Å), +0.9 (2 at 8.62 Å).", "All of one atom's couplings add up to: Pu +28.9 meV. The model fades them out between 7 and 14 Å, and each sum is of the faded ones, though the chief couplings are given whole.", "In the model this order is stable against every small turn, so no spiral, canting or other order lies lower.", "In a classical Monte Carlo (UppASD) it orders at 42 K, against 112 K in mean field. The Curie–Weiss temperature is +112 K.", "Magnons, by UppASD's linear spin-wave theory without anisotropy: their band is 54 meV wide, and the stiffness D of ħω = Dq² is 52 meV Å², the geometric mean of three principal values that run from 22 to 290. That is an exchange stiffness A of 0.25 pJ/m. The higher magnons would be broadened by the electrons' spin flips.", "The remaining notes are on the crystal's structure and ground state.", "The ground state's moments on plutonium are the spins alone, without the orbital moments that spin–orbit coupling brings. The real moments on plutonium, and their order, may be quite different, or they may vanish.", "The magnetic order is undecided, since the lowest states are too close to rank with confidence.", "r²SCAN puts the filled 5f levels of plutonium too high and the empty ones too low, which can close a gap, and then makes its magnetic order unreliable. Such salts are usually insulators, so the real crystal may well have a gap."]}, "run_times": {"this_property": ["r²SCAN single point (8 atoms, 90 k-points, spin-polarised, light settings): 15 s on 4 vCPUs (Intel Xeon).", "r²SCAN single point with exchange couplings (8 atoms, 512 k-points, spin-polarised): 7.5 min on 16 vCPUs (Intel Xeon).", "UppASD, classical Heisenberg Monte Carlo temperature scan with the model's ground state and spin waves (1 spin and 33 couplings per cell, supercells of some thousands of spins): 17 s on 16 vCPUs (Intel Xeon).", "Together these used 2.1 vCPU-hours."]}}